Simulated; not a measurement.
{"material": "amorphous Si₅₀B₂₂Na₁₈Al₁₀ oxide", "nominal_atomic_percent": {"Al": 3.89, "B": 8.56, "Na": 7.0, "O": 61.09, "Si": 19.46}, "how_its_cells_were_made": "The learned potential PET-MAD-S 1.6 cooled 6 melts of about 103 atoms (starting temperature 4100 to 4500 K) at 110 to 120 K/ps, with its pressure corrected to DFT's, to 45% of their starting temperature, and then to 300 K in a few ps. VASP, in r²SCAN+rVV10 without spin, then relaxed each glass's atoms and volume at 0 K. Springs kept the hot anions from pairing. So fast a quench leaves more disorder than a real glass has, and the composition may really crystallise or unmix.", "cell": "Number 1 of 6. One cell's values scatter about the glass's.", "atoms_in_the_cell": {"Al": 4, "B": 9, "Na": 7, "O": 63, "Si": 20}, "structure": {"method": "A learned potential's quench, last relaxed in r²SCAN+rVV10 by our DFT code.", "cubic_cell_side_angstrom": 11.281, "positions_angstrom": {"Al": [[2.06, 5.71, 6.14], [10.92, 1.19, 2.14], [5.58, 9.15, 10.18], [7.32, 3.11, 3.29]], "B": [[9.69, 3.29, 1.68], [3.44, 6.55, 1.6], [5.38, 7.17, 2.96], [11.16, 1.01, 6.68], [9.55, 2.53, 7.93], [8.38, 2.8, 5.83], [11.18, 6.02, 4.69], [6.53, 7.16, 0.82], [10.22, 8.08, 3.76]], "Na": [[11.28, 2.62, 10.56], [3.76, 7.84, 8.19], [6.81, 6.75, 8.44], [6.07, 4.34, 6.71], [7.74, 1.03, 0.21], [9.35, 6.05, 1.89], [3.88, 4.23, 3.97]], "O": [[6.17, 7.76, 2.01], [10.22, 6.74, 3.99], [10.9, 4.06, 1.68], [8.66, 3.83, 2.35], [1.99, 3.43, 2.79], [3.83, 9.02, 10.35], [4.94, 2.61, 5.05], [7.77, 3.59, 4.94], [3.11, 4.51, 9.84], [5.58, 7.42, 4.26], [9.85, 9.62, 0.42], [3.33, 1.18, 2.7], [5.88, 8.87, 8.44], [7.76, 10.6, 7.29], [1.26, 9.16, 0.1], [9.11, 3.32, 6.89], [6.32, 7.75, 10.93], [7.84, 10.37, 2.08], [5.38, 10.8, 2.68], [0.58, 5.13, 9.95], [6.9, 10.42, 10.0], [10.78, 11.16, 6.04], [5.29, 6.54, 6.8], [9.32, 5.07, 10.46], [7.42, 3.48, 11.15], [2.21, 3.99, 5.89], [3.28, 6.4, 5.12], [0.55, 6.48, 5.74], [0.18, 4.78, 4.18], [10.55, 8.74, 6.88], [7.02, 10.74, 4.72], [3.71, 0.14, 5.58], [7.2, 5.94, 0.92], [10.93, 9.16, 9.39], [5.14, 4.7, 0.02], [8.46, 8.59, 8.62], [10.4, 10.92, 2.58], [1.67, 9.69, 5.96], [10.25, 6.75, 8.6], [9.73, 2.05, 1.08], [9.17, 2.8, 9.24], [6.09, 3.88, 2.3], [10.72, 7.2, 11.17], [9.45, 8.41, 2.67], [7.23, 4.64, 8.7], [3.27, 2.87, 0.61], [3.07, 9.91, 3.67], [1.13, 1.43, 1.22], [3.3, 10.43, 1.13], [4.07, 8.78, 5.93], [1.39, 3.38, 8.29], [5.84, 0.88, 6.78], [10.4, 1.48, 7.75], [11.04, 2.24, 3.53], [3.11, 7.83, 1.34], [1.04, 1.62, 6.35], [4.4, 6.27, 2.54], [8.27, 1.43, 5.81], [3.49, 2.09, 7.24], [7.24, 1.43, 2.91], [10.94, 9.02, 4.4], [2.17, 5.97, 7.9], [2.83, 5.51, 0.95]], "Si": [[4.59, 7.23, 5.57], [9.38, 9.88, 1.97], [7.27, 9.73, 8.54], [8.18, 4.05, 9.78], [0.4, 3.65, 3.1], [0.06, 9.66, 5.82], [2.43, 2.17, 1.81], [1.82, 4.81, 8.94], [6.5, 4.44, 0.86], [7.19, 0.28, 6.12], [3.14, 9.95, 5.3], [11.03, 8.81, 10.96], [2.05, 2.77, 6.91], [10.03, 8.34, 8.32], [3.78, 10.91, 2.6], [2.86, 9.09, 0.37], [10.53, 6.03, 10.03], [6.88, 11.18, 3.15], [4.5, 1.5, 6.07], [3.59, 4.36, 0.07]]}}, "density": {"method": "The volume that VASP's r²SCAN+rVV10 gave after the learned potential's quench.", "known_error": "It was 4% from the measured density (root mean square) in 45 oxide glasses and dense films.", "g_per_cm3": 2.24}, "thermal_conductivity": {"method": "Calculated by the harmonic theory of Allen and Feldman, in r²SCAN+rVV10 without spin, by our plane-wave PAW DFT code. That relaxed the cell's atoms again at its volume, to 0.003 eV/Å, and found its force constants by perturbation theory, at 500 eV and Γ. They were interpolated to 4×4×4 wavevectors, with the long-ranged forces of the Born charges. A mode's diffusivity sums its couplings to the others by the heat flux, and we gave that sum's delta function a Gaussian's standard deviation of 1.5 meV, which is four spacings of the lower half of the modes. The modes have Bose–Einstein statistics, and the structure is frozen at every temperature. Anharmonicity, the long free paths of sound waves, any electrons' heat and a film's interfaces are left out.", "known_error": "It usually reads low, and it failed its check on films. For about 55 bulk oxide glasses at room temperature, it gave a median 0.8 of the measured value, and 0.65 to 1.1 for eight in ten. About a quarter of those were measured as diffusivities, which we multiplied by our own heat capacities. For 19 oxide and nitride films the median was 0.8 too, but that range was 0.5 to 1.6, and it predicted the changes between one laboratory's films no better than assuming none. In–Zn and In–Ga–Zn oxides read 0.45 to 0.75, and no oxide of Hf or Zr could be checked. Other temperatures are nearly unchecked, and the cold values can be much lower still, as Si₃N₄'s was at 100 K.", "cautions": ["Some of these results are doubtful; see the notes after them."], "at_300_k_w_per_m_k": 0.792, "along_x_y_and_z_at_300_k_w_per_m_k": [0.853, 0.788, 0.736], "by_temperature_w_per_m_k": {"100 K": 0.421, "150 K": 0.564, "200 K": 0.664, "250 K": 0.737, "300 K": 0.792, "400 K": 0.869, "500 K": 0.917, "600 K": 0.949}, "notes_on_the_results": {"cautions": ["In this cell, some interpolated modes away from Γ are imaginary, and are left out."]}}, "dielectric_response": {"method": "Perturbation theory in r²SCAN+rVV10 by our DFT code, on a shifted 2×2×2 mesh, with the ions' part from the harmonic modes at Γ. One soft mode can dominate that part in a cell.", "known_error": "These weren't themselves checked against measurements. In 356 oxide cells both constants were a median 2% above those of a method in VASP, whose static constant erred by about 25% against measured oxides. That one was 1.6 to 1.8 times too high for five of nine films with much La or Zr, and only 0.4 to 0.6 of the four highest measured constants, those of Nb₂O₅, SrTa₂O₆, LaLuO₃ and a bismuth borate.", "electronic_dielectric_constant": 2.19, "static_dielectric_constant": 4.97, "mean_born_charges_e": {"Al": 2.52, "B": 2.14, "Na": 1.1, "O": -1.59, "Si": 3.15}}, "run_times": ["r²SCAN+rVV10 relaxation, perturbation theory with a field and Allen–Feldman sums in our DFT code (103 atoms): 461 s on 16 vCPUs (AMD EPYC)."]}